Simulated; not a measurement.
{"formula": "Sr2Pb3", "space_group": "P4/mbm", "property": "orbital make-up of the electronic states", "method": {"name": "r²SCAN, with Löwdin's projections of the states", "program": "our DFT code", "known_error": "In our tests on 61 crystals, our DFT code and VASP agreed within 0.05 eV on a centre and 1 point on a share nine times in ten, but another choice of orbitals often changes a share by 10 to 60% of itself, and typically moves a centre by 0.1 eV, or by 0.3 for an early metal's d and 0.7 for a metal's p."}, "notes": ["Our DFT code projects the states on free atoms' orbitals, made orthogonal by Löwdin's method, and our own script averages over energy, so counts and shares are approximate.", "A shell's centre is the mean energy of the middle 80% of its filled states, over all its element's atoms, and its marks are the means around their 10% and 90% points. Its count includes its share of the bonds, so a formally empty shell has one too.", "Energies are from the Fermi level, and states are counted down to −17 eV. A shell may have gaps between its marks, so its centre is a mean and needn't be a level. Weight in a distant band can pull a mark far out, and the centre too.", "Densities of states are of both spins, and are converged to about 5%, except beside narrow peaks and in dips. Those at the Fermi level are averaged over about 0.1 eV, so beside a steep edge they take in its tail.", "The rest of the states lies in shells that aren't named, such as most elements' outer s, or in no orbital, as between the atoms. Most metals' empty p shells aren't projected on, so their neighbours' counts and shares take in part of that weight.", "The empty d shell of Sr is projected on for the shares, and not for the counts.", "The d shell of Sr is wide enough to take in part of the neighbours' states, so its weight at the Fermi level can be too high.", "These states are calculated without spin–orbit coupling, which would split Pb 6p."], "structure": {"cell": {"a": 8.368, "c": 4.987}, "sites": [["Sr", "4g", 0.1731, 0.6731, 0], ["Pb", "2b", 0, 0, 0.5], ["Pb", "4h", 0.3715, 0.8715, 0.5]], "relaxed_in": "r²SCAN", "starting_structure": "a measured one from the Crystallography Open Database"}, "values": {"filled_shells": {"Pb 6s": {"electrons_per_atom": 1.7, "centre_eV": -8.27, "lower_mark_eV": -9.9, "upper_mark_eV": -5.1}, "Pb 6p": {"electrons_per_atom": 3.1, "centre_eV": -1.6, "lower_mark_eV": -5.0, "upper_mark_eV": -0.3}}, "states_at_the_fermi_level_per_eV_per_atom": 0.5, "mean_states_per_eV_per_atom_in_ranges_from_the_fermi_level": {"−1.5 to 0 eV": 0.72, "−0.3 to 0 eV": 0.65, "0 to 0.3 eV": 0.41, "0 to 1.5 eV": 0.35}, "shares_at_the_fermi_level_percent": {"Pb 6p": 64, "Sr 4d": 27, "Pb 6s": 7, "the rest": 3}, "states_at_the_fermi_level_per_eV_per_atom_of_its_element": {"Sr 4d": 0.33, "Pb 6s": 0.057, "Pb 6p": 0.53}}, "ground_state": {"method": "r²SCAN", "program": "our DFT code", "energy_above_hull_meV_per_atom": 11, "magnetic_order": "none"}, "notes_on_the_results": {"notes": ["Within 1.5 eV of the Fermi level the density of states, per eV and atom and averaged over about 0.1 eV, is highest (0.88) at −0.40 eV. It stays above half of that from −2.78 to +0.08 eV, which reaches beyond those 1.5 eV. Within 1.5 eV of the Fermi level it is lowest (0.26) at +0.65 eV."]}, "run_times": {"this_property": ["Our DFT code, r²SCAN single point with density of states, 2 runs (10 atoms, 175 k-points, 832-point k-mesh for the density of states): 21 to 22 s each on 16 vCPUs (AMD EPYC).", "Of these, the runs added for the analysis of the shells (methods run: r²SCAN) used 5.6 vCPU-minutes.", "Of these, the runs added for the analysis of the Fermi level (methods run: r²SCAN) used 5.9 vCPU-minutes.", "A calculation may also rest on runs that weren't added for it."]}}